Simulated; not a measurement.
{"formula": "Sc4NiZn2Ga", "space_group": "R-3m", "property": "optical response and colour of a metal", "method": {"name": "r²SCAN", "program": "dft", "known_error": "In our tests on 21 metals, its reflectance near 633 nm missed the measured one by 4 percentage points in the median, but by 19 to 28 in copper, TiN and AuAl₂, and in an earlier test by 38 in VN."}, "notes": ["The spectrum is that of independent particles, without local fields or spin–orbit coupling. The free electrons' damping isn't calculated, but taken as 0.1 eV. The transitions between bands are smeared by 0.1 eV, and their lifetimes, which would smooth peaks and dips, are left out.", "A reflectance is a flat surface's at normal incidence, and the colour is that of its mirror reflection in daylight. They and ε are means over polarisations. The film is free-standing and has that mean ε, and the sunlight is AM1.5G. The sphere is far smaller than the wavelength, and a value for a range is a mean over photon energy. The dip is the lowest clear local minimum from 390 to 750 nm, and its place is only rough.", "The lowest plasmon is taken as the first energy at which ε₁ rises through zero with an ε₂ under 2, or under 5 if that zero is sharp. The strongest peak of energy loss can lie far higher. Over 8 eV ε₁ often grazes zero, so the plasmon can be many eV wide, and another zero could have counted. Its energy hasn't been tested against measurement."], "values": {"unscreened_plasma_energy_of_free_electrons_eV": 3.76, "least_unscreened_plasma_energy_over_polarisations_eV": 3.69, "polarisation_of_plasmon_and_onset": "none, as they are those of the mean ε", "lowest_plasmon_eV": 13.59, "interband_onset_eV": null, "reflectance_percent": {"450 nm": 45, "550 nm": 45, "633 nm": 46, "650 nm": 46}, "permittivity_at_633_nm": {"ε1": 3.8, "ε2": 16}, "dip_in_reflectance": {"wavelength_nm": 500, "reflectance_percent": 43}, "interband_ε2": {"0.5 eV": 71, "0.75 eV": 20, "1 eV": 11, "1.25 eV": 10, "1.5 eV": 15, "2 eV": 15, "3 eV": 15, "5 eV": 7.8}, "colour_CIELAB": {"L*": 73, "a*": 2, "b*": 0, "C*": 2}, "sunlight_absorbed_by_an_opaque_piece_percent": 48, "daylight_through_a_10_nm_film_percent": 31, "width_of_hyperbolic_range_eV": 0.0, "absorption_of_a_small_sphere_in_water_um2_per_um3": {"400 to 700 nm": 15, "700 to 1350 nm": 8.9}, "mean_interband_ε2_from_800_to_2500_nm": 19}, "structure": {"cell": {"a": 4.655, "c": 22.678}, "sites": [["Sc", "6c", 0, 0, 0.1206], ["Sc", "6c", 0, 0, 0.3715], ["Ni", "3a", 0, 0, 0], ["Zn", "6c", 0, 0, 0.2488], ["Ga", "3b", 0, 0, 0.5]], "relaxed_in": "r²SCAN", "starting_structure": "a calculated one from the Alexandria database"}, "ground_state": {"method": "r²SCAN", "program": "dft", "energy_above_hull_meV_per_atom": 20, "magnetic_order": "none"}, "notes_on_the_results": {"notes": ["The free electrons' plasma energy is 3.76 eV (3.8 across c and 3.7 along c). The mean ε₁ first rises through zero at 1.26 eV, but with an ε₂ of 11 that is too damped to count as a plasmon. The lowest zero that is sharp, or has little loss, is the plasmon at 13.59 eV.", "Up to 8 eV, the mean ε₂ of the transitions between bands has a local peak of 15 at 2.0 eV. It is already over 1 at 0.3 eV, the lowest energy that is looked at, so no onset is given. A clear window, in which it stays under 1 just above the plasmon, is looked for only where the plasmon lies under 5 eV.", "Between 0.5 and 5 eV, a small sphere of it in water absorbs with its most prominent peak at 1.18 eV, where its cross-section for each volume is 12 μm² per μm³ and ε is −2.7 + 9.1i for the polarisation that absorbs most. By 5 eV that cross-section has risen further, to 67. The sphere's plasmon needs ε₁ near −3.5 and a small ε₂.", "From 3.11 eV to 3.55 eV, ε₁ is negative for one polarisation and positive for another, and that is the widest of several such stretches. But to count as hyperbolic it has to be larger in size than ε₂ in both, and no such range is 0.05 eV wide. Within that stretch it comes nearest at 3.28 eV, where ε is −1.2 + 13i across c and 1.5 + 13i along c."]}, "run_times": {"this_property": ["r²SCAN single point with independent-particle optics (8 atoms, 500 k-points, 119 bands, k·p interpolation between the k-points): 77 s on 4 vCPUs (AMD EPYC)."]}}